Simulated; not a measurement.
{"formula": "InCr2VO6", "space_group": "R3", "property": "a calculation that gave no result", "of": {"calculation": "a switching path"}, "method": {"name": "a switching path, for the crystal as relaxed in r²SCAN+U (U = 1 eV on Cr and 1 eV on V)", "program": "The DFT code for the ground state"}, "notes": ["The remaining notes are on the crystal's structure and ground state.", "In our tests on oxides, the gap in r²SCAN with a U missed measured ones by 0.5 eV on average, and was about as often too wide as too narrow.", "r²SCAN+U can choose the wrong magnetic order, or give one to a crystal that really has none."], "structure": {"cell": {"a": 5.143, "c": 13.78}, "sites": [["In", "3a", 0, 0, 0], ["Cr", "3a", 0, 0, 0.2084], ["Cr", "3a", 0, 0, 0.7143], ["V", "3a", 0, 0, 0.5104], ["O", "9b", 0.0306, 0.3488, 0.7843], ["O", "9b", 0.0584, 0.6983, 0.2796]], "relaxed_in": "r²SCAN+U (U = 1 eV on Cr and 1 eV on V)", "starting_structure": "a calculated one from the Alexandria database"}, "ground_state": {"method": "r²SCAN+U", "program": "dft", "energy_above_hull_meV_per_atom": 40, "magnetic_order": "antiferromagnetic"}, "notes_on_the_results": {"notes": ["The polarisation would be the change from a reference, a non-polar structure halfway to the reversed crystal, and each one that DFT was given couldn't be relaxed, or changed too far as it relaxed. The search found only far references, which take a large shear, or a shift of over 1.2 Å for some atom or 0.56 Å as a root mean square. A real crystal may well not switch by so long a route."]}, "run_times": {"this_calculation": ["r²SCAN+U relaxation, 4 runs (20 atoms, spin-polarised): from 58 s (200 k-points, 6 steps) to 92 s (60 k-points, 29 steps) on 16 vCPUs (AMD EPYC), summing to 5.0 min.", "r²SCAN+U single point, 2 runs (20 atoms, 441 k-points, spin-polarised): 47 to 55 s each on 16 vCPUs (AMD EPYC).", "Together these used 1.8 vCPU-hours."]}}